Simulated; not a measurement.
{"molecule": "Ni(iPr-amd)", "what": "The cross section and rate for the ionisation of (N,N'-diisopropylacetamidinato)nickel by electrons, with its polarisability, in the gas", "formula": "C8H17N2Ni", "ligands": {"iPr-amd": "N,N'-diisopropylacetamidinato"}, "about": "Each species is calculated as one molecule in vacuum, in its lowest form found. Molecules are chosen to fill series, and some have never been made.", "series": ["The ions of M(iPr-amd), in the gas", "The ions of NiX, in the gas"], "method": {"structure": "The lowest form found of the neutral, a doublet, from starts that the learned potential OrbMol-v2 proposed. It was relaxed in ωB97X-D3(BJ), in PySCF.", "cross_section": "The binary-encounter-Bethe (BEB) model of Kim and Rudd (Phys. Rev. A 50, 3954), a formula with no fitted constant, on the binding and kinetic energies of Hartree–Fock orbitals from PySCF 2.15.1. Those are in def2-TZVP. The level with the largest share (91%) of the orbital that ωB97X-D3(BJ)'s ion lacks is moved to ωB97M-V's vertical ionisation energy, as is any that lies above that, and the others keep Hartree–Fock's energies, which are often too deep. The rates depend strongly on those levels, so they're rougher than the peak. It's the total over all the ions that a collision gives, but leaves out excitation followed by autoionisation. Orbitals of like energies are listed together. Atoms beyond Ne have that basis uncontracted, and SBKJC core potentials, after Huo and Kim (Chem. Phys. Lett. 319, 576). Ionisation from those cores is left out.", "on_G₀W₀'s_levels": "The same sum, on ωB97X-D3(BJ)'s orbitals in that basis, with their binding energies from PySCF's G₀W₀ (density-fitted, by analytic continuation), and with no level moved. Each estimates a band of the photoelectron spectrum, without spin–orbit coupling, though beyond about 20 eV a real band often breaks up into satellites. Levels that DFT puts deeper than 40 eV only keep DFT's energies, and are marked so. A level's make-up is Löwdin's, in the free atoms' orbitals. Each spin has levels of its own, which only roughly stand for the ion's multiplets.", "dipole_and_polarisability": "ωB97M-V without its VV10 term, in PySCF, with all electrons in x2c-TZVPPall and diffuse functions. The polarisability is the electronic part alone, from the dipole in small static fields."}, "checks_against_measurements": ["On 1 measured peak cross section of a transition metal's compound, BEB on Hartree–Fock's levels is off by 0.30 Å² (2.0%), but that is too few to judge. BEB on G₀W₀'s levels is off by 9.7%.", "The rates, and the cross sections away from the peak, aren't checked.", "On 23 measured first photoelectron bands of transition metals' compounds (mostly closed shells), G₀W₀ is off by a mean of 0.25 eV (2.6%) and at most 0.7 eV, which passes the limit of 5% that was set beforehand. Their deeper levels aren't checked.", "On 16 measured polarisabilities (of hydrides, halides, three metallocenes and OsO4), ωB97M-V is off by a mean of 0.31 Å³ (3.6%), which passes the limit of 6% that was set beforehand, as do its trends. It had no case like this one, so this counts as unchecked."], "vertical_ionisation_energy_eV": {"ωB97M-V": 6.47, "PBE0-D3(BJ)": 6.28, "r²SCAN-D4": 6.13, "B2GP-PLYP-D3(BJ)": 6.5}, "Hartree–Fock_orbitals_[binding_eV,kinetic_eV,electrons]": [[7.6, 61.4, 1, "moved to the ionisation energy"], [7.7, 54.2, 1], [8.9, 183.2, 1], [9.8, 90.0, 1], [10.1, 183.2, 1], [10.2, 84.2, 1], [10.8, 155.3, 1], [10.9, 114.5, 2], [11.0, 45.6, 1], [11.8, 221.9, 1], [11.9, 66.9, 1], [11.9, 177.6, 1], [12.1, 220.3, 1], [12.4, 123.9, 1], [12.5, 63.9, 1], [12.5, 201.0, 1], [12.6, 37.8, 1], [12.9, 33.5, 3], [13.1, 37.8, 2], [13.3, 50.1, 2], [13.4, 35.4, 1], [14.2, 28.1, 2], [14.2, 31.2, 4], [14.6, 53.0, 1], [14.7, 29.0, 1], [14.7, 101.0, 1], [15.0, 32.4, 1], [15.2, 28.1, 2], [15.5, 60.1, 1], [15.9, 33.7, 1], [16.1, 27.9, 3], [16.2, 27.7, 1], [16.3, 32.4, 1], [17.2, 36.6, 2], [17.9, 31.1, 2], [18.8, 36.1, 2], [20.5, 38.7, 2], [22.2, 39.7, 2], [24.9, 34.9, 4], [26.3, 37.1, 2], [26.7, 42.9, 2], [28.4, 37.6, 2], [31.0, 45.8, 2], [33.6, 48.3, 2], [81.7, 124.6, 3], [84.2, 125.3, 1], [86.2, 125.8, 2], [127.8, 65.7, 1], [130.9, 66.1, 1], [305.4, 435.9, 16], [421.5, 601.8, 4]], "BEB_cross_section_Å²": {"8 eV": 0.203, "10 eV": 0.634, "12 eV": 1.3, "15 eV": 3.37, "20 eV": 8.85, "30 eV": 17.3, "50 eV": 25.1, "70 eV": 27.3, "100 eV": 27.2, "200 eV": 22.6, "500 eV": 13.9, "1000 eV": 8.61}, "its_peak": {"eV": 82, "Å²": 27.5}, "BEB_rate_coefficient_for_Maxwellian_electrons_m³_per_s": {"kT = 2 eV": {"value": 9.3e-16, "with_the_methods'_highest_and_lowest_ionisation_energies": [9.2e-16, 1e-15]}, "kT = 3 eV": {"value": 5.7e-15, "with_the_methods'_highest_and_lowest_ionisation_energies": [5.7e-15, 6.1e-15]}, "kT = 5 eV": {"value": 3.4e-14, "with_the_methods'_highest_and_lowest_ionisation_energies": [3.4e-14, 3.5e-14]}, "kT = 10 eV": {"value": 1.8e-13, "with_the_methods'_highest_and_lowest_ionisation_energies": [1.8e-13, 1.8e-13]}}, "on_G₀W₀'s_levels": {"G₀W₀_levels_[binding_eV,kinetic_eV,electrons,make-up]": [[6.5, 113.0, 1, "59% N 2p, 31% Ni 3d"], [6.6, 190.4, 1, "84% Ni 3d"], [6.9, 84.9, 1, "72% N 2p"], [7.2, 216.4, 1, "93% Ni 3d"], [7.7, 147.9, 1, "45% Ni 3d, 35% N 2p"], [7.7, 202.3, 1, "84% Ni 3d"], [7.8, 163.3, 1, "68% Ni 3d, 26% N 2p"], [8.0, 221.9, 2, "94% Ni 3d"], [8.4, 195.9, 1, "83% Ni 3d"], [8.6, 228.3, 1, "96% Ni 3d"], [9.8, 49.0, 1, "49% N 2p, 24% C 2p"], [9.9, 61.6, 1, "43% N 2p, 23% C 2p"], [10.1, 50.1, 1, "50% N 2p"], [10.9, 43.0, 1, "59% C 2p, 21% N 2p"], [10.9, 48.7, 1, "53% C 2p"], [11.2, 74.2, 1, "47% C 2p, 22% H 1s"], [11.8, 39.4, 1, "58% C 2p, 22% H 1s"], [11.9, 66.8, 1, "42% C 2p, 24% N 2p"], [12.2, 33.4, 5, "58% C 2p, 31% H 1s"], [12.5, 36.6, 2, "48% C 2p, 30% H 1s"], [12.5, 56.9, 1, "36% C 2p, 26% H 1s"], [13.3, 32.2, 2, "54% C 2p, 35% H 1s"], [13.5, 28.4, 4, "58% C 2p, 37% H 1s"], [13.8, 29.7, 2, "64% C 2p, 31% H 1s"], [14.1, 29.8, 2, "67% C 2p, 24% H 1s"], [14.4, 29.3, 2, "60% C 2p, 31% H 1s"], [15.0, 28.5, 6, "63% C 2p, 23% H 1s"], [15.7, 35.8, 2, "58% C 2p"], [16.4, 30.7, 2, "56% C 2p, 22% N 2p"], [17.0, 35.4, 2, "48% C 2p"], [18.5, 39.7, 2, "32% C 2p, 28% H 1s"], [19.8, 40.8, 2, "30% C 2s, 23% N 2p"], [22.1, 35.8, 4, "48% C 2s, 33% H 1s"], [23.0, 38.0, 2, "43% C 2s, 27% H 1s"], [23.1, 44.0, 2, "36% C 2s, 24% C 2p"], [24.6, 38.7, 2, "59% C 2s"], [26.3, 46.3, 2, "32% N 2s, 32% C 2s"], [28.4, 49.0, 2, "40% N 2s, 36% C 2s"], [71.0, 124.8, 4, "100% Ni 3p", "DFT's"], [72.9, 125.4, 2, "100% Ni 3p", "DFT's"], [112.4, 65.8, 2, "99% Ni 3s", "DFT's"], [279.6, 435.5, 16, "99% C 1s", "DFT's"], [390.9, 601.3, 4, "100% N 1s", "DFT's"]], "BEB_cross_section_Å²": {"8 eV": 0.294, "10 eV": 1.1, "12 eV": 2.27, "15 eV": 5.51, "20 eV": 12.4, "30 eV": 22.4, "50 eV": 30.8, "70 eV": 32.8, "100 eV": 32.4, "200 eV": 26.6, "500 eV": 16.2, "1000 eV": 10.1}, "its_peak": {"eV": 78, "Å²": 32.9}, "BEB_rate_coefficient_for_Maxwellian_electrons_m³_per_s": {"kT = 2 eV": 1.5e-15, "kT = 3 eV": 8.9e-15, "kT = 5 eV": 4.9e-14, "kT = 10 eV": 2.3e-13}, "agreement": "Its first level, at 6.52 eV, is 1% above ωB97M-V's vertical ionisation energy. Its peak is 20% above that on Hartree–Fock's levels, and its rate at kT = 3 eV is 55% above theirs."}, "in_ωB97M-V": {"dipole_moment_D": 0.08, "mean_polarisability_Å³": 21.9}, "atoms_in_ωB97X-D3(BJ)_Å": "Ni 0.000 0.000 0.000; C 0.702 2.881 2.098; C -0.751 2.409 2.081; C -1.154 1.816 3.436; N -0.906 1.445 1.012; C -2.055 1.118 0.432; C -3.373 1.807 0.699; N -1.935 0.102 -0.415; C -2.994 -0.376 -1.278; C -2.825 -1.882 -1.478; C -2.987 0.360 -2.623; H 1.372 2.027 2.291; H 0.871 3.635 2.884; H 0.977 3.317 1.125; H -1.384 3.298 1.890; H -1.015 2.543 4.254; H -2.209 1.501 3.432; H -0.540 0.926 3.651; H -4.070 1.106 1.184; H -3.254 2.681 1.350; H -3.835 2.133 -0.244; H -3.978 -0.212 -0.800; H -3.614 -2.295 -2.127; H -1.849 -2.090 -1.948; H -2.853 -2.406 -0.510; H -2.017 0.210 -3.126; H -3.786 -0.005 -3.290; H -3.124 1.444 -2.482", "run_times": ["ωB97X-D3(BJ) relaxations of a neutral species, with its vibrations, and its single points in four functionals and with spin–orbit coupling, and its ions at that structure, its Hartree–Fock orbitals and its dipole in small fields, in PySCF (28 atoms): 3,800 s on 16 vCPUs (AMD EPYC).", "a repeat of a neutral's Hartree–Fock orbitals, in PySCF (28 atoms): 55 s on 16 vCPUs (AMD EPYC).", "ωB97X-D3(BJ) single points of a neutral and its cation, with the neutral's Hartree–Fock orbitals and G0W0 levels, in PySCF (28 atoms): 896 s on 16 vCPUs (Intel Xeon)."]}